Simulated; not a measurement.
{"formula": "Y5Pd4Au", "space_group": "P4/mmm", "property": "relaxed structure and formation energy", "method": {"name": "r²SCAN", "program": "dft", "known_error": "On alloys and other crystals with few anions or none in our tests, it missed measured formation enthalpies by 0.05 eV per atom and volumes by 1.5% on average. Its competing phases and elements may have used any of our builds. Put on one zero, their energies agreed within 0.13 meV per atom in nine of ten, but about one magnetic run in fifty ended in another state."}, "notes": ["A learned potential took the relaxation's first steps, and DFT finished it. No distortion of lower symmetry was looked for, except any that an order of spins or orbitals brings, so the crystal may be unstable against one.", "The values with spin–orbit coupling rest on a further run, with no atom moved. All the others leave it out.", "The hull is built from a list of measured and predicted phases of these elements, in the same method. Most of those were relaxed by a learned potential and then loosely by DFT, which in a few left the potential's cell as it was.", "In our tests the cohesive energies of 22 transition metals missed by 0.4 eV per atom on average, and a compound carries its elements' errors in proportion.", "The states at the Fermi level are averaged over about 0.1 eV.", "A label such as Y1 counts that element's sites, in the structure's order.", "The formation energy is relative to hcp Y (ferromagnetic in r²SCAN, unlike the real metal; the moments lower that metal by about 40 meV per Y atom), fcc Pd (ferromagnetic in r²SCAN, unlike the real metal; the moments lower that metal by about 10 meV per Pd atom) and fcc Au.", "Our list of phases has no other structure of this formula, so none was compared."], "structure": {"cell": {"a": 3.512, "c": 17.62}, "sites": [["Y", "1a", 0, 0, 0], ["Y", "2g", 0, 0, 0.1981], ["Y", "2g", 0, 0, 0.3962], ["Pd", "2h", 0.5, 0.5, 0.0989], ["Pd", "2h", 0.5, 0.5, 0.2971], ["Au", "1d", 0.5, 0.5, 0.5]], "relaxed_in": "r²SCAN", "before_relaxation": {"source": "a calculated one from the Alexandria database", "space_group": "P4/mmm", "cell": {"a": 3.523, "c": 17.843}, "sites": [["Y", "1a", 0, 0, 0], ["Y", "2g", 0, 0, 0.198], ["Y", "2g", 0, 0, 0.3965], ["Pd", "2h", 0.5, 0.5, 0.0988], ["Pd", "2h", 0.5, 0.5, 0.2971], ["Au", "1d", 0.5, 0.5, 0.5]]}}, "values": {"formation_energy_eV_per_atom": -0.891, "energy_above_hull_meV_per_atom": 39, "cohesive_energy_eV_per_atom": 4.93, "band_gap_eV": 0.0, "states_at_fermi_level_per_eV_per_atom": 0.58, "unenhanced_sommerfeld_coefficient_mJ_per_K2_per_mol_of_atoms": 1.37, "density_g_per_cm3": 8.15, "volume_Å3_per_atom": 21.74, "magnetic_order": "none", "formation_energy_with_spin_orbit_eV_per_atom": -0.895, "band_gap_with_spin_orbit_eV": 0.0, "states_at_fermi_level_with_spin_orbit_per_eV_per_atom": 0.59, "dimensions_of_bonding": 3, "is_polar": false, "nearest_neighbours_Å": {"Y–Pd": 3.03, "Y–Au": 3.08}, "neighbours": {"Y1": "8 Pd at 3.03 Å and 6 Y (2 at 3.49 and 4 at 3.51 Å)", "Y2": "8 Pd at 3.04 Å and 6 Y (2 at 3.49 and 4 at 3.51 Å)", "Y3": "4 Pd at 3.04 Å, 4 Au at 3.08 Å and 6 Y (1 at 3.49, 4 at 3.51 and 1 at 3.66 Å)", "Pd1": "8 Y (4 at 3.03 and 4 at 3.04 Å) and 6 Pd (2 at 3.49 and 4 at 3.51 Å)", "Pd2": "8 Y at 3.04 Å, 5 Pd (1 at 3.49 and 4 at 3.51 Å) and 1 Au at 3.58 Å", "Au": "8 Y at 3.08 Å, 4 Au at 3.51 Å and 2 Pd at 3.58 Å"}, "lowest_mixture_of_other_formulas": [{"formula": "Y3Pd2Au", "space_group": "P2_1/m", "share_of_atoms": 0.6, "formation_energy_eV_per_atom": -0.936, "structure_is_by_analogy": true}, {"formula": "YPd", "space_group": "Cmcm", "share_of_atoms": 0.4, "formation_energy_eV_per_atom": -0.921, "structure_is_from": "the Materials Project"}], "energy_above_that_mixture_meV_per_atom": 39}, "notes_on_the_results": {"notes": ["No lower state came from starting with parallel or opposed spins."]}, "run_times": {"relaxation_and_ground_state": ["The learned potential PET-MAD, first guess at the structure, which DFT may not use (10 atoms): 14 s on 4 vCPUs (AMD EPYC).", "r²SCAN single point, 12 runs: from 6 s (10 atoms, 162 k-points, light settings) to 48 s (20 atoms, 72 k-points, spin-polarised, light settings) on 4 vCPUs, summing to 4.8 min.", "r²SCAN single point (20 atoms, 81 k-points, spin-polarised, light settings): 22 s on 16 vCPUs (Intel Xeon).", "r²SCAN relaxation, 2 runs (10 atoms, 4 steps): 9 s (256 k-points) and 19 s (392 k-points) on 16 vCPUs.", "r²SCAN single point with band energies (10 atoms, 256 k-points, bands at 130 k-points): 16 s on 16 vCPUs (Intel Xeon).", "r²SCAN single point with density of states (10 atoms, 98 k-points, 784-point k-mesh for the density of states): 33 s on 4 vCPUs (Intel Xeon).", "r²SCAN+SOC single point with density of states (10 atoms, 98 k-points, 784-point k-mesh for the density of states): 43 s on 16 vCPUs (Intel Xeon).", "Together these used 52 vCPU-minutes."]}}